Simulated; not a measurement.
{"formula": "Ca2YPt", "space_group": "Amm2", "property": "orbital make-up of the electronic states", "method": {"name": "r²SCAN, with Löwdin's projections of the states", "program": "our DFT code", "known_error": "In our tests on 61 crystals, our DFT code and VASP agreed within 0.05 eV on a centre and 1 point on a share nine times in ten, but another choice of orbitals often changes a share by 10 to 60% of itself, and typically moves a centre by 0.1 eV, or by 0.3 for an early metal's d and 0.7 for a metal's p."}, "notes": ["Our DFT code projects the states on free atoms' orbitals, made orthogonal by Löwdin's method, and our own script averages over energy, so counts and shares are approximate.", "A shell's centre is the mean energy of the middle 80% of its filled states, over all its element's atoms, and its marks are the means around their 10% and 90% points. Its count includes its share of the bonds, so a formally empty shell has one too.", "Energies are from the Fermi level, and states are counted down to −12 eV, or −17 for Y 4d. A shell may have gaps between its marks, so its centre is a mean and needn't be a level. Weight in a distant band can pull a mark far out, and the centre too.", "Densities of states are of both spins, and are converged to about 5%, except beside narrow peaks and in dips. Those at the Fermi level are averaged over about 0.1 eV, so beside a steep edge they take in its tail.", "The rest of the states lies in shells that aren't named, such as most elements' outer s, or in no orbital, as between the atoms. Most metals' empty p shells aren't projected on, so their neighbours' counts and shares take in part of that weight.", "The empty d shell of Ca is projected on for the shares, and not for the counts.", "The d shells of Ca and Y are wide enough to take in part of the neighbours' states, so their weight in the filled states and at the Fermi level can be too high.", "These states are calculated without spin–orbit coupling, which would split Pt 5d."], "structure": {"cell": {"a": 3.82, "b": 4.112, "c": 16.438}, "sites": [["Ca", "2a", 0, 0, 0], ["Ca", "2b", 0.5, 0, 0.3275], ["Y", "2a", 0, 0, 0.6787], ["Pt", "2b", 0.5, 0, 0.145]], "relaxed_in": "r²SCAN", "starting_structure": "a calculated one from the Alexandria database"}, "values": {"filled_shells": {"Y 4d": {"electrons_per_atom": 2.2, "centre_eV": -2.28, "lower_mark_eV": -4.2, "upper_mark_eV": -0.4}, "Pt 5d": {"electrons_per_atom": 9.2, "centre_eV": -3.57, "lower_mark_eV": -4.1, "upper_mark_eV": -3.0}}, "states_at_the_fermi_level_per_eV_per_atom": 0.64, "mean_states_per_eV_per_atom_in_ranges_from_the_fermi_level": {"−1.5 to 0 eV": 0.55, "−0.3 to 0 eV": 0.53, "0 to 0.3 eV": 0.88, "0 to 1.5 eV": 1.14}, "shares_at_the_fermi_level_percent": {"Ca 3d": 37, "Y 4d": 27, "Pt 5d": 4, "the rest": 32}, "states_at_the_fermi_level_per_eV_per_atom_of_its_element": {"Ca 3d": 0.47, "Y 4d": 0.68, "Pt 5d": 0.096}}, "ground_state": {"method": "r²SCAN", "program": "our DFT code", "energy_above_hull_meV_per_atom": 75, "magnetic_order": "none"}, "notes_on_the_results": {"notes": ["Within 1.5 eV of the Fermi level the density of states, per eV and atom and averaged over about 0.1 eV, is highest (1.60) at +1.00 eV. Within 1.5 eV of the Fermi level it is lowest (0.40) at the lower end of that range."]}, "run_times": {"this_property": ["Our DFT code, r²SCAN single point with density of states, 2 runs (4 atoms, 9×9×9 k-mesh, 17×17×17 k-mesh for the density of states): 22 to 25 s each on 16 vCPUs (AMD EPYC).", "Of these, the runs added for the analysis of the shells (methods run: r²SCAN) used 6.7 vCPU-minutes.", "Of these, the runs added for the analysis of the Fermi level (methods run: r²SCAN) used 5.9 vCPU-minutes.", "A calculation may also rest on runs that weren't added for it."]}}